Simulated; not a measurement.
{"formula": "La3BO3N2", "space_group": "Pnma", "property": "point defect", "of": {"defect": "O vacancy", "site": ["O", "4c", 0.4032, 0.25, 0.4211]}, "method": {"name": "HSE06 supercell at one k-point, with the atoms held where r²SCAN left them after a search in PBEsol, and corrected for its size", "program": "VASP 6.6.1, with our DFT code for the band gap and the permittivities, and pydefect 0.10.1 for the correction", "known_error": "Seven anion vacancies' levels were 0.5 eV from measured ones on average."}, "notes": ["A shallow level's depth isn't the hybrid's own, since the model takes its mass and permittivity from the study in r²SCAN.", "The remaining notes are on the crystal's structure and ground state.", "The gap in r²SCAN is typically 20 to 30% too narrow, by our tests."], "caution": "Some of these results are doubtful; see the notes after them.", "structure": {"cell": {"a": 12.721, "b": 3.706, "c": 11.029}, "sites": [["La", "4c", 0.1146, 0.25, 0.1101], ["La", "4c", 0.1275, 0.25, 0.7253], ["La", "4c", 0.3844, 0.25, 0.9172], ["B", "4c", 0.2902, 0.25, 0.4181], ["O", "4c", 0.4032, 0.25, 0.4211], ["O", "4c", 0.4464, 0.25, 0.7102], ["O", "4c", 0.4668, 0.25, 0.1102], ["N", "4c", 0.2329, 0.25, 0.5319], ["N", "4c", 0.2384, 0.25, 0.3002]], "relaxed_in": "r²SCAN", "starting_structure": "a calculated one from the Materials Project"}, "values": {"host_band_gap_eV": 2.15, "stable_charges": [2, 1, 0], "further_charges_may_be_stable": true, "transition_levels": [{"charges": "+2/+1", "above_valence_band_eV": 2.09, "below_conduction_band_eV": 0.06, "kind": "shallow donor"}, {"charges": "+1/0", "above_valence_band_eV": 2.13, "below_conduction_band_eV": 0.01, "kind": "shallow donor"}]}, "ground_state": {"method": "r²SCAN", "program": "our DFT code", "energy_above_hull_meV_per_atom": 7, "magnetic_order": "none"}, "notes_on_the_results": {"notes": ["Charges from +2 to 0 were calculated, in a supercell of 108 atoms whose images lie 11.0 Å apart. There, at one mean-value k-point, away from Γ, VASP relaxed seven defect structures with PBEsol, and then, with r²SCAN, the best at each charge that the defect held. A relaxation stops, often at its first step in the second functional, once it is predicted to gain under 4 meV more in the first or 8 meV in the second, and that gain is counted. One that runs out of steps may have up to 50 meV left. The size correction (after Kumagai and Oba) uses a static permittivity of 23 to 28 by axis. Of three sites it is on the one that is lowest at a charge of +2, by 0.05 and 0.30 eV in PBEsol. Its other charges were started only there, and on another site its levels may differ.", "VASP then ran HSE06 on three of the defect's structures and on the perfect cell, with the atoms held. Those are the states that were stable in r²SCAN or might become so, and the hybrid hasn't tested any other charge. The valence-band top is the perfect cell's highest level, moved by r²SCAN's step from its k-point to the true top, and the gap of 2.1 eV is HSE06's by our DFT code.", "As the Fermi level rises through the gap, the defect's charge goes from +2 to +1, then 0. (+2/+1) is shallow: no deeper state of its electron was found, and a hydrogen-like model with a calculated band mass of 0.65 free-electron masses binds it by roughly 0.058 eV. (+1/0) is shallow: no deeper state of its electron was found, and a hydrogen-like model with a calculated band mass of 0.65 free-electron masses binds it by roughly 0.015 eV. No negative state was found to be stable in the gap.", "Counting from the valence-band top, the study from r²SCAN's energies, in the same gap, has (+2/+1) at 2.07 eV; (+1/0) at 2.12 eV.", "At a charge of +2, its nearest B (at first 1.44 Å away) moves about 0.3 Å outwards.", "Much of the conduction-band bottom lies on La, whose 4f levels r²SCAN misplaces, so the defect's levels are less sure than usual. No run was made at a negative charge, since the search stops where PBEsol shows no level of the defect's own for more electrons, so such a state isn't ruled out."]}, "run_times": {"this_property": ["Our DFT code, r²SCAN single point (36 atoms, 20 k-points): 28 s on 4 vCPUs (AMD EPYC).", "Our DFT code, HSE06 single point (36 atoms, 32 k-points): 4.6 min on 32 vCPUs (AMD EPYC).", "Our DFT code, r²SCAN single point with band energies (36 atoms, 48 k-points, bands at 4 k-points): 15 s on 16 vCPUs (AMD EPYC).", "Our DFT code, r²SCAN DFPT Γ-point phonons, permittivity and Born charges with their ground state (36 atoms, 60 k-points, further k-points of its own for the field's response): 5.7 min on 16 vCPUs (AMD EPYC).", "pydefect, finite-size charge corrections, 10 runs: 2 to 4 s each on 4 vCPUs (AMD EPYC), summing to 29 s.", "Its runs, timed or not, include those on the perfect crystal, and the semilocal search for the defect's structures."]}}